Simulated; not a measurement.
{"material": "amorphous SiO₂/largely crystalline HfO₂ with an oxide layer of 50% Sc and 50% Zr", "family": "dipole layers between amorphous silica and largely crystalline hafnia", "design": {"dopant": "Sc", "codopant": "Zr", "share": 50}, "added_cations_1e14_per_cm2": {"Sc": 3.63, "Zr": 3.63}, "method": "Learned potentials made this structure. NEP89 quenched the two films, and PET-MAD relaxed them, and then, with every mass set to 25 u, melted the middle of the stack at 5000 K, held it at 3200 K for 4.5 ps, cooled it to 1400 K in 9 ps and then to 100 K, and relaxed it. r²SCAN at 500 eV (PAW, Γ point, dipole correction) then relaxed it for up to 12 steps, towards 0.12 eV/Å. Atoms tagged 0 stayed where the potentials put them, and those tagged 2 moved as one body. The undoped stacks' and crystalline oxides' values were calculated beforehand in the DFT code, with the same PAW files. A threshold shift is the vacuum step of a blank, which is the same stack with a layer of HfO₂, less this stack's.", "check_against_measurements": "This method missed its check: for six elements, differences between mean shifts were 0.32 V off, where 0.25 was allowed and predicting no change gives 0.44. That supports a large change's direction, and not its size. The other quantities are unchecked. Measured with Sc alone, in other stacks: −0.05 V for a whole film of its oxide, with fixed charge taken out (Adachi et al., ECS Transactions 11(4), 157, 2007). No measured shift was compared for Zr.", "limits": "There is no silicon channel, gate metal or fixed charge, and the layer was put at the interface by hand. The potentials have no explicit long-range electrostatics. PET-MAD's energies favour large dipoles more than r²SCAN's do, so it probably exaggerates differences between layers. The slab's free faces can set its gap. The melt's height is fixed by an assumed volume for each oxide, which the added thickness mostly repeats.", "note": "This is one small glass. Its step scatters from glass to glass by 0.6 to 1.2 V, depending on the layer, so only the mean of many is a prediction. A state's shares are as the DFT code divides it among the atoms, and another division would give other shares.", "zero_of_the_shifts": "The blank only adds HfO₂ to HfO₂, which should shift nothing, yet its vacuum step lies 0.26 ± 0.05 V from that of the stack with no layer, for an unknown cause. So the zero of these shifts is unsure by about that much, and those from the blank were mostly more negative than the measured ones. This layer's mean shift is negative from the blank and positive from the stack with no layer, so the calculation doesn't show which way it moves a threshold.", "threshold_shift_of_all_cells_V": {"mean": -0.01, "standard_error": 0.059, "cells": 127, "mean_from_the_stack_with_no_layer": 0.251}, "r2SCAN": {"vacuum_step_hafnia_less_silica_eV": -1.744, "slab_gap_eV": 4.136, "highest_filled_state_shares": {"O": 0.95, "Si": 0.03, "Hf": 0.0, "Zr": 0.01, "Sc": 0.0}, "lowest_empty_state_shares": {"O": 0.34, "Si": 0.03, "Hf": 0.06, "Zr": 0.35, "Sc": 0.22}, "threshold_shift_V": 0.455, "largest_force_left_eV_per_angstrom": 3.092, "dopants": {"Sc": {"effective_coordination_number": 4.96, "oxygen_bond_angstrom": 2.073, "share_of_its_oxygens_on_Si": 0.38, "share_of_its_oxygens_on_Hf": 0.62}, "Zr": {"effective_coordination_number": 5.46, "oxygen_bond_angstrom": 2.091, "share_of_its_oxygens_on_Si": 0.43, "share_of_its_oxygens_on_Hf": 0.57}}, "Si_O_Si_bridges": 41, "oxygens_on_one_Si": 14, "O_O_bonds": 0}, "structure_from_the_learned_potentials": {"cell_angstrom": [10.5, 10.5, 29.0], "elements": "O O O Si O Si Si Si Si O O O Si O O Si O O Si O Si O O Si O Si O Si O Si O O O O O Si O O Si O Si O O O O O O Si O O O O O O O Si O Si Si Si Si O Si O O O O O Si O O O O Hf O Hf Hf O O O O O O O O O Hf Hf O O O Hf O Hf O O O O Hf O Hf O O O Hf O Hf Hf O O O O Hf Hf Hf O Hf Hf O Hf O O O Hf Hf Hf O O O Hf O Hf O O O O O O O O Hf O O O Zr O O O Zr O Sc O O O Zr Sc O O O Zr Sc O Sc O O O", "tags": "1010011110010111110000110000100011111101010100100001000111101011010101002212212212222111212111222221221121112122122111121111221212211121211112221111111111111111111111", "positions_angstrom": [[2.44, 5.069, 10.539], [8.64, 5.703, 7.639], [1.56, 9.624, 9.05], [5.654, 4.928, 6.83], [6.681, 10.021, 8.939], [6.251, 1.045, 9.207], [10.303, 3.043, 11.312], [2.64, 6.351, 11.539], [1.431, 4.707, 9.333], [6.353, 4.644, 8.276], [8.553, 8.902, 7.521], [0.825, 3.437, 12.491], [1.719, 0.686, 8.62], [8.041, 0.148, 12.139], [9.585, 1.234, 19.683], [8.725, 0.769, 10.788], [5.086, 1.172, 10.35], [8.787, 3.258, 11.871], [2.967, 1.622, 6.051], [2.766, 3.223, 5.74], [8.082, 9.222, 9.018], [2.188, 3.916, 8.109], [7.66, 7.728, 9.577], [3.366, 1.749, 13.823], [8.873, 7.211, 5.492], [7.969, 4.474, 8.486], [9.904, 9.843, 5.48], [2.728, 4.519, 6.694], [8.706, 7.344, 14.487], [0.227, 0.651, 6.021], [0.451, 7.987, 6.862], [4.494, 1.259, 5.558], [7.953, 4.878, 13.621], [9.157, 9.98, 9.902], [8.316, 5.08, 9.962], [2.572, 8.484, 9.495], [2.338, 1.28, 10.062], [6.209, 8.387, 12.415], [8.563, 2.838, 6.098], [3.514, 3.346, 13.57], [8.208, 5.837, 6.068], [7.588, 1.651, 9.959], [2.876, 1.287, 7.645], [3.663, 0.83, 12.409], [8.455, 3.114, 7.712], [5.592, 3.574, 5.964], [2.268, 6.013, 13.065], [9.53, 8.482, 6.308], [0.432, 0.506, 7.637], [6.58, 5.996, 6.021], [1.726, 0.815, 5.359], [1.957, 7.589, 10.702], [4.114, 5.325, 6.955], [0.811, 6.047, 8.648], [7.326, 1.817, 5.683], [7.886, 6.523, 10.659], [4.191, 6.812, 11.536], [3.625, 0.536, 10.756], [5.546, 6.896, 12.38], [1.43, 6.865, 7.396], [8.242, 3.299, 13.401], [1.761, 5.754, 6.245], [8.59, 5.758, 14.799], [0.246, 3.772, 9.936], [8.563, 4.352, 5.413], [6.564, 6.027, 11.473], [5.712, 1.647, 7.797], [3.722, 9.47, 10.24], [5.797, 2.002, 6.226], [8.797, 7.308, 11.769], [2.737, 7.598, 8.026], [9.898, 2.016, 5.717], [8.164, 3.004, 21.828], [9.638, 10.004, 23.212], [6.874, 1.271, 16.476], [9.64, 3.004, 23.212], [1.8, 8.253, 22.109], [6.732, 8.224, 19.985], [0.434, 4.752, 23.58], [2.914, 6.503, 21.825], [9.486, 8.208, 19.704], [5.635, 6.505, 21.631], [8.493, 1.255, 23.641], [3.241, 4.754, 23.639], [8.162, 6.507, 21.828], [4.079, 2.839, 17.703], [5.424, 3.029, 19.516], [3.132, 8.42, 17.472], [0.433, 8.254, 23.583], [6.91, 9.946, 14.353], [5.634, 10.004, 21.631], [5.312, 9.995, 19.555], [1.593, 4.708, 19.89], [0.266, 6.599, 19.547], [0.387, 3.003, 21.624], [5.682, 1.253, 23.588], [2.916, 3.004, 21.824], [8.493, 8.256, 23.641], [4.388, 3.002, 23.215], [1.548, 2.935, 17.984], [7.051, 1.255, 22.116], [3.24, 1.254, 23.638], [1.682, 6.418, 18.029], [9.215, 9.999, 17.9], [7.052, 4.755, 22.114], [7.092, 8.184, 16.401], [5.309, 6.526, 19.551], [0.199, 9.94, 19.466], [0.384, 10.002, 21.625], [4.227, 4.716, 19.6], [0.385, 6.504, 21.626], [8.494, 4.756, 23.64], [8.017, 8.307, 18.246], [7.049, 8.255, 22.118], [1.803, 4.752, 22.109], [1.561, 1.257, 19.977], [2.808, 4.637, 18.127], [2.784, 1.234, 18.352], [6.795, 4.723, 19.989], [4.384, 10.003, 23.215], [1.687, 10.01, 18.026], [1.771, 8.06, 15.974], [9.172, 2.998, 17.903], [5.748, 6.598, 16.194], [1.802, 1.254, 22.108], [9.638, 6.504, 23.212], [1.472, 8.243, 20.016], [5.682, 4.753, 23.585], [10.142, 5.242, 14.995], [4.385, 6.502, 23.215], [5.637, 3.003, 21.63], [8.052, 1.228, 18.183], [9.554, 4.842, 19.622], [6.731, 9.942, 18.175], [3.24, 8.254, 23.637], [4.214, 8.289, 19.371], [0.433, 1.255, 23.58], [6.812, 1.37, 19.867], [4.189, 10.289, 17.654], [6.615, 3.324, 17.906], [0.117, 2.997, 19.478], [2.912, 10.004, 21.825], [8.162, 10.005, 21.828], [5.681, 8.254, 23.59], [0.71, 6.513, 16.24], [4.233, 1.269, 19.784], [5.019, 4.675, 15.778], [9.45, 2.763, 14.381], [8.082, 4.766, 18.206], [10.177, 1.457, 10.959], [5.565, 2.766, 16.134], [9.589, 6.656, 17.643], [1.918, 1.667, 14.557], [7.684, 5.413, 16.109], [8.037, 8.655, 13.074], [5.975, 9.886, 16.173], [2.058, 4.855, 15.845], [4.554, 8.3, 16.039], [4.644, 1.24, 14.737], [0.821, 3.404, 14.431], [3.624, 5.135, 14.325], [5.288, 6.428, 13.935], [6.161, 0.748, 13.179], [6.87, 2.492, 13.638], [4.184, 6.38, 17.654], [6.732, 6.458, 18.141]]}, "structure_after_r2SCAN": {"cell_angstrom": [10.5, 10.5, 29.0], "elements": "O O O Si O Si Si Si Si O O O Si O O Si O O Si O Si O O Si O Si O Si O Si O O O O O Si O O Si O Si O O O O O O Si O O O O O O O Si O Si Si Si Si O Si O O O O O Si O O O O Hf O Hf Hf O O O O O O O O O Hf Hf O O O Hf O Hf O O O O Hf O Hf O O O Hf O Hf Hf O O O O Hf Hf Hf O Hf Hf O Hf O O O Hf Hf Hf O O O Hf O Hf O O O O O O O O Hf O O O Zr O O O Zr O Sc O O O Zr Sc O O O Zr Sc O Sc O O O", "tags": "1010011110010111110000110000100011111101010100100001000111101011010101002212212212222111212111222221221121112122122111121111221212211121211112221111111111111111111111", "positions_angstrom": [[2.642, 5.252, 10.353], [8.64, 5.703, 7.639], [1.529, 9.655, 9.065], [5.654, 4.928, 6.83], [6.681, 10.021, 8.939], [6.32, 1.055, 9.191], [10.672, 2.79, 11.381], [2.625, 6.521, 11.374], [1.515, 4.745, 9.342], [6.353, 4.644, 8.276], [8.553, 8.902, 7.521], [1.005, 2.998, 12.712], [1.719, 0.686, 8.62], [8.259, 0.035, 11.991], [9.603, 1.18, 18.972], [8.923, 0.792, 10.695], [5.198, 1.1, 10.43], [9.052, 2.743, 11.748], [2.967, 1.622, 6.051], [2.766, 3.223, 5.74], [8.082, 9.222, 9.018], [2.188, 3.916, 8.109], [7.734, 7.734, 9.565], [3.49, 1.492, 13.599], [8.873, 7.211, 5.492], [7.969, 4.474, 8.486], [9.904, 9.843, 5.48], [2.728, 4.519, 6.694], [9.532, 7.036, 14.286], [0.227, 0.651, 6.021], [0.451, 7.987, 6.862], [4.494, 1.259, 5.558], [8.461, 4.716, 13.108], [9.222, 10.016, 9.736], [8.365, 5.046, 9.977], [2.559, 8.517, 9.416], [2.454, 1.323, 9.98], [6.204, 8.443, 12.519], [8.563, 2.838, 6.098], [3.948, 2.994, 13.297], [8.208, 5.837, 6.068], [7.658, 1.643, 9.944], [2.876, 1.287, 7.645], [3.467, 0.56, 12.239], [8.455, 3.114, 7.712], [5.592, 3.574, 5.964], [2.22, 6.053, 12.844], [9.53, 8.482, 6.308], [0.432, 0.506, 7.637], [6.58, 5.996, 6.021], [1.726, 0.815, 5.359], [1.832, 7.711, 10.628], [4.114, 5.325, 6.955], [0.811, 6.047, 8.648], [7.326, 1.817, 5.683], [7.891, 6.518, 10.626], [4.102, 7.173, 11.354], [3.662, 0.47, 10.628], [5.499, 7.027, 12.084], [1.43, 6.865, 7.396], [8.441, 3.073, 13.213], [1.761, 5.754, 6.245], [8.872, 5.522, 14.425], [0.516, 3.818, 10.182], [8.563, 4.352, 5.413], [6.401, 6.088, 11.154], [5.712, 1.647, 7.797], [3.793, 9.474, 9.994], [5.797, 2.002, 6.226], [8.61, 7.252, 11.897], [2.737, 7.598, 8.026], [9.898, 2.016, 5.717], [8.173, 2.999, 21.033], [9.646, 9.998, 22.417], [6.764, 1.332, 16.005], [9.648, 2.998, 22.417], [1.809, 8.248, 21.314], [6.789, 8.207, 19.224], [0.442, 4.746, 22.785], [2.922, 6.498, 21.03], [9.469, 8.228, 18.927], [5.643, 6.5, 20.836], [8.501, 1.25, 22.846], [3.25, 4.748, 22.844], [8.171, 6.501, 21.034], [3.932, 2.895, 17.05], [5.354, 3.027, 18.734], [3.11, 8.396, 16.796], [0.442, 8.249, 22.788], [7.171, 10.323, 14.035], [5.642, 9.998, 20.836], [5.344, 10.008, 18.771], [1.605, 4.59, 18.986], [0.25, 6.589, 18.731], [0.396, 2.998, 20.829], [5.69, 1.248, 22.793], [2.924, 2.998, 21.029], [8.502, 8.25, 22.846], [4.396, 2.997, 22.42], [1.266, 2.819, 16.862], [7.06, 1.25, 21.321], [3.249, 1.249, 22.843], [1.668, 6.507, 17.251], [9.27, 9.971, 17.079], [7.061, 4.749, 21.32], [7.362, 8.095, 15.158], [5.346, 6.569, 18.803], [0.21, 9.919, 18.685], [0.393, 9.997, 20.83], [4.264, 4.758, 18.894], [0.394, 6.499, 20.831], [8.503, 4.751, 22.845], [8.128, 8.224, 17.405], [7.058, 8.25, 21.323], [1.811, 4.747, 21.314], [1.593, 1.351, 19.111], [2.904, 4.707, 17.338], [2.777, 1.21, 17.467], [6.818, 4.787, 19.22], [4.393, 9.998, 22.42], [1.669, 9.972, 17.256], [1.914, 8.094, 15.199], [9.058, 2.938, 17.244], [5.738, 6.547, 15.486], [1.81, 1.249, 21.313], [9.647, 6.499, 22.417], [1.468, 8.235, 19.233], [5.691, 4.748, 22.79], [10.19, 4.753, 15.053], [4.394, 6.497, 22.42], [5.646, 2.998, 20.835], [8.082, 1.117, 17.478], [9.574, 4.825, 18.857], [6.754, 9.745, 17.342], [3.249, 8.248, 22.842], [4.237, 8.306, 18.684], [0.442, 1.249, 22.785], [6.788, 1.293, 19.076], [4.178, 10.271, 16.929], [6.479, 3.472, 17.147], [0.089, 2.972, 18.676], [2.921, 9.999, 21.03], [8.17, 9.999, 21.033], [5.69, 8.248, 22.795], [0.767, 6.576, 15.38], [4.225, 1.248, 18.969], [4.917, 4.68, 15.302], [9.411, 2.418, 14.323], [8.031, 4.745, 17.499], [10.499, 1.338, 10.651], [5.672, 2.799, 15.256], [9.594, 6.687, 16.932], [2.27, 1.486, 14.647], [7.608, 5.288, 15.423], [8.044, 8.568, 13.396], [5.906, 9.945, 15.479], [2.189, 4.743, 15.246], [4.676, 8.279, 15.468], [4.869, 0.917, 14.266], [0.773, 2.998, 14.823], [3.599, 4.879, 13.767], [5.204, 6.254, 13.477], [6.361, 0.768, 12.598], [6.902, 2.562, 13.345], [4.15, 6.395, 16.995], [6.764, 6.599, 17.336]]}, "run_times": ["melt and quench of 2 cells with the learned potential PET-MAD, 64 runs (166 atoms): 2,042 to 5,586 s each on 4 vCPUs (AMD EPYC, Intel Xeon).", "r²SCAN relaxation, 128 runs (166 atoms): 121 to 901 s each on 16 vCPUs (AMD EPYC, Intel Xeon).", "HSE06 single point, 4 runs (166 atoms): 577 to 1,641 s each on 16 vCPUs (AMD EPYC, Intel Xeon)."]}